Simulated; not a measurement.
{"formula": "SrMg2Zn3", "space_group": "Cmcm", "property": "relaxed structure and formation energy", "method": {"name": "r²SCAN", "program": "dft", "known_error": "On alloys and other crystals with few anions or none in our tests, it missed measured formation enthalpies by 0.05 eV per atom and volumes by 1.5% on average. Its competing phases and elements may have used any of our builds. Put on one zero, their energies agreed within 0.13 meV per atom in nine of ten, but about one magnetic run in fifty ended in another state."}, "notes": ["The hull is built from a list of measured and predicted phases of these elements, in the same method. Most of those were relaxed by a learned potential and then loosely by DFT, which in a few left the potential's cell as it was.", "The states at the Fermi level are averaged over about 0.1 eV.", "A label such as Zn1 counts that element's sites, in the structure's order.", "The formation energy is relative to fcc Sr (ferromagnetic in r²SCAN, unlike the real metal; the moments lower that metal by about 8 meV per Sr atom), hcp Mg and hcp Zn.", "Our list of phases has no other structure of this formula, so none was compared."], "structure": {"cell": {"a": 10.795, "b": 8.35, "c": 5.976}, "sites": [["Sr", "4c", 0, 0.1775, 0.25], ["Mg", "8e", 0.2924, 0, 0], ["Zn", "4c", 0, 0.5793, 0.25], ["Zn", "8g", 0.1598, 0.7894, 0.25]], "relaxed_in": "r²SCAN", "before_relaxation": {"source": "a calculated one from the Alexandria database", "space_group": "Cmcm", "cell": {"a": 10.732, "b": 8.37, "c": 6.139}, "sites": [["Sr", "4c", 0, 0.1755, 0.25], ["Mg", "8e", 0.2899, 0, 0], ["Zn", "4c", 0, 0.5673, 0.25], ["Zn", "8g", 0.1497, 0.7962, 0.25]]}}, "values": {"formation_energy_eV_per_atom": -0.158, "energy_above_hull_meV_per_atom": 32, "cohesive_energy_eV_per_atom": 1.76, "band_gap_eV": 0.0, "states_at_fermi_level_per_eV_per_atom": 0.41, "unenhanced_sommerfeld_coefficient_mJ_per_K2_per_mol_of_atoms": 0.96, "density_g_per_cm3": 4.1, "volume_Å3_per_atom": 22.45, "magnetic_order": "none", "dimensions_of_bonding": 3, "is_polar": false, "nearest_neighbours_Å": {"Zn–Zn": 2.46, "Mg–Zn": 2.72, "Sr–Zn": 3.36}, "neighbours": {"Sr": "11 Zn at 3.36 to 3.79 Å, 8 Mg (4 at 3.79 and 4 at 3.81 Å) and 2 Sr at 4.21 Å", "Mg": "6 Zn (2 at 2.72, 2 at 2.77 and 2 at 2.89 Å), 2 Mg at 2.99 Å and 4 Sr (2 at 3.79 and 2 at 3.81 Å)", "Zn1": "2 Zn at 2.46 Å (89° apart), 4 Mg at 2.77 Å and 3 Sr (1 at 3.36 and 2 at 3.61 Å) [2 more Zn at 3.27 Å]", "Zn2": "1 Zn at 2.46 Å, 4 Mg (2 at 2.72 and 2 at 2.89 Å) and 4 Sr (2 at 3.46, 1 at 3.67 and 1 at 3.79 Å) [3 more Zn at 3.45 to 3.63 Å]"}, "lowest_mixture_of_other_formulas": [{"formula": "SrMgZn5", "space_group": "Pnma", "share_of_atoms": 0.563, "formation_energy_eV_per_atom": -0.232, "structure_is_by_analogy": true}, {"formula": "SrMg2Zn", "space_group": "Cmcm", "share_of_atoms": 0.299, "formation_energy_eV_per_atom": -0.156, "structure_is_from": "Alexandria"}, {"formula": "SrMg9Zn2", "space_group": "I4_1/amd", "share_of_atoms": 0.138, "formation_energy_eV_per_atom": -0.096, "structure_is_from": "Alexandria"}], "energy_above_that_mixture_meV_per_atom": 32}, "notes_on_the_results": {"notes": ["DFT reaches this structure both by itself and after a learned potential has taken the relaxation's first steps. No distortion of lower symmetry was looked for, except any that an order of spins or orbitals brings, so the crystal may be unstable against one.", "The relaxed crystal is itself among the listed phases, one from Alexandria.", "No lower state came from starting with parallel spins."]}, "run_times": {"relaxation_and_ground_state": ["The learned potential PET-MAD, first guess at the structure, which DFT may not use (12 atoms): 11 s on 4 vCPUs (AMD EPYC).", "r²SCAN single point, 5 runs (12 atoms): from 12 s (120 k-points, light settings) to 24 s (120 k-points, spin-polarised, light settings) on 4 vCPUs (AMD EPYC), summing to 95 s.", "r²SCAN single point (12 atoms, 336 k-points): 9 s on 16 vCPUs (AMD EPYC).", "r²SCAN relaxation, 4 runs (12 atoms): from 9 s (75 k-points, 4 steps) to 21 s (336 k-points, 7 steps) on 16 vCPUs (AMD EPYC), summing to 57 s.", "r²SCAN single point with band energies (12 atoms, 180 k-points, bands at 138 k-points): 10 s on 16 vCPUs (AMD EPYC).", "Together these used 27 vCPU-minutes."]}}